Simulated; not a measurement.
{"formula": "V4O3F9", "space_group": "P1", "property": "refractive index and optical absorption", "method": {"name": "r²SCAN+U by independent particles, moved to HSE06's gap, without excitons, local fields, phonons or spin–orbit coupling", "program": "dft", "known_error": "We have no test on magnets, and in our tests on 54 other crystals with direct gaps over 1.2 eV, it missed the refractive index measured below the gap by 3% on average."}, "notes": ["HSE06 can hold up moments and open a false gap in a compound that is really a metal, as many with one d electron or a mixed valence are.", "The onsets share the error of HSE06's gap. In our tests on seven magnetic oxides of Ti or V, HSE06's gap was 0.9 to 2.2 eV wider than the measured one.", "Coordinates of k are in the reciprocal axes of the conventional cell.", "The remaining notes are on the crystal's structure and ground state.", "In our tests on five chlorides and bromides, the gap in r²SCAN with a U was up to 1.5 eV too narrow. We have tested no fluoride, whose gap may be several eV too narrow.", "r²SCAN+U can choose the wrong magnetic order, or give one to a crystal that really has none."], "caution": "Some of these results are doubtful; see the notes after them.", "structure": {"cell": {"a": 5.133, "b": 5.284, "c": 17.05, "alpha": 83.16, "beta": 81.38, "gamma": 61.2}, "sites": [["V", "1a", 0, 0, 0], ["V", "1a", 0.0985, 0.1162, 0.6219], ["V", "1a", 0.2347, 0.2981, 0.2486], ["V", "1a", 0.3578, 0.4171, 0.8783], ["V", "1a", 0.4715, 0.5254, 0.5003], ["V", "1a", 0.5667, 0.6566, 0.1251], ["V", "1a", 0.7471, 0.7857, 0.7478], ["V", "1a", 0.8443, 0.9311, 0.3798], ["O", "1a", 0.1942, 0.8552, 0.5629], ["O", "1a", 0.2524, 0.8364, 0.084], ["O", "1a", 0.2576, 0.6934, 0.9338], ["O", "1a", 0.4224, 0.4714, 0.2107], ["O", "1a", 0.7502, 0.1956, 0.437], ["O", "1a", 0.9267, 0.9678, 0.7109], ["F", "1a", -0.0015, 0.449, 0.6877], ["F", "1a", 0.0144, 0.0659, 0.2877], ["F", "1a", 0.2102, 0.2149, 0.9613], ["F", "1a", 0.2443, 0.682, 0.4107], ["F", "1a", 0.2467, 0.3295, 0.5409], ["F", "1a", 0.4481, 0.0782, 0.816], ["F", "1a", 0.4568, 0.1038, 0.3388], ["F", "1a", 0.4773, 0.9395, 0.6654], ["F", "1a", 0.5097, 0.9498, 0.192], ["F", "1a", 0.5175, 0.56, 0.7861], ["F", "1a", 0.6995, 0.72, 0.4612], ["F", "1a", 0.7008, 0.3673, 0.5892], ["F", "1a", 0.7122, 0.3201, 0.0615], ["F", "1a", 0.7497, 0.1788, 0.9094], ["F", "1a", 0.7809, 0.7983, 0.0407], ["F", "1a", 0.9366, 0.5914, 0.3156], ["F", "1a", 0.9699, 0.5861, 0.8366], ["F", "1a", 0.971, 0.432, 0.1664]], "relaxed_in": "r²SCAN+U (U = 1 eV on V)", "starting_structure": "a calculated one from the Materials Project"}, "values": {"refractive_index_at_long_wavelengths": 1.93, "electronic_permittivity": 3.71, "refractive_index_at_589_nm": 2.08, "refractive_index_at_589_nm_by_polarisation": {"at 33° from a": 1.95, "at 49° from b": 2.01, "at 41° from b": 2.27}, "birefringence_at_long_wavelengths": 0.237, "birefringence_at_589_nm": 0.317, "abbe_number": null, "onset_of_direct_absorption_at_1_per_μm_eV": 2.63, "onset_above_band_gap_eV": 0.41, "onset_of_direct_absorption_at_10_per_μm_eV": 2.98, "direct_absorption_at_589_nm_per_μm": 0, "efficiency_of_an_ideal_solar_cell_0.5_μm_thick_by_direct_absorption_percent": 9.7}, "ground_state": {"method": "r²SCAN+U", "program": "dft", "energy_above_hull_meV_per_atom": 2, "magnetic_order": "ferromagnetic", "kind_of_order_is_decided_in_this_method": false}, "notes_on_the_results": {"notes": ["Every transition is moved up by 1.35 eV, which makes the least direct gap 2.36 eV, as in HSE06. The band gap in HSE06 is 2.22 eV, and without phonons nothing is absorbed between the two.", "The transition across r²SCAN+U's least direct gap, at the zone-boundary point k = (0.5, 0, 0.5), is forbidden or nearly so: its Kane energy 2|p|²/m is under 0.01 eV. No transition at that point up to 3.0 eV higher has a mean Kane energy of 1 eV.", "Some polarisation reaches 1 per μm at 2.48 eV, and at 2.82 eV all of them do, a spread of 0.34 eV. The first polarisation lies at 33° from c and the last at 52° from c, 39° apart. In between, the strongest absorption falls back to 1.5 per μm, at 2.58 eV.", "Up to 9 eV, the mean ε₂, smoothed by 0.1 eV, has peaks of 4.7 at 3.3 eV and 3.2 at 6.9 eV.", "The mean index rises by 0.2097 from 656 to 486 nm, for an Abbe number of 5.2, which doesn't count, since the crystal absorbs at or near those wavelengths.", "Sunlight (AM1.5G) offers 10.3 mA/cm² above the band gap of 2.22 eV, of which a film 500 nm thick on a mirror, with no reflection at its front, absorbs 5.5 by direct transitions. With only the radiative loss of a perfect absorber with that gap, a film's efficiency would be 9.7%. That is as uncertain as the absorption near the edge.", "The shift exceeds the gap that it corrects, so the strength of the absorption near the edge is uncertain. Where that absorption is strong, the index is uncertain too, even at long wavelengths. In a magnet one shift for all transitions is crude, and those within an ion's own shell, which colour many such crystals, are missing.", "The remaining notes are on the crystal's structure and ground state.", "The magnetic order is undecided, since the lowest states are too close to rank with confidence."]}, "run_times": {"this_property": ["HSE06 single point with band energies (32 atoms, 16 k-points, bands at 6 k-points, spin-polarised): 3.6 min on 16 vCPUs (Intel Xeon).", "r²SCAN+U single point with independent-particle optics (32 atoms, 112 k-points, 267 bands, k·p interpolation between the k-points, spin-polarised): 11 min on 16 vCPUs (Intel Xeon).", "r²SCAN+U single point with independent-particle optics (32 atoms, 112 k-points, 1 k-point for the optics, 81 empty bands, spin-polarised): 8.0 min on 16 vCPUs (Intel Xeon).", "Together these used 6.0 vCPU-hours."]}}